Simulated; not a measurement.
{"formula": "AgPd2S3", "space_group": "P-3m1", "property": "band gap", "method": {"name": "HSE06, without phonons or spin–orbit coupling, but for the values that name the coupling", "program": "dft", "known_error": "In our tests on nine compounds of Pd, Pt or Ir without moments, none an oxide, fluoride or chloride, HSE06 missed the measured gap by 0.3 eV on average, either way."}, "notes": ["HSE06's band edges were sought on its k-mesh, at points where the ground state's bands lie at or near their edges, and where its own levels pointed to a narrower gap. So a place that symmetry doesn't fix is usually taken from those bands, and is only rough.", "The change that spin–orbit coupling makes to the gap is from HSE06 made self-consistent with it.", "Coordinates of k are in the reciprocal axes of the conventional cell."], "structure": {"cell": {"a": 7.032, "c": 5.161}, "sites": [["Ag", "2d", "1/3", "2/3", 0.3837], ["Pd", "1a", 0, 0, 0], ["Pd", "3e", 0.5, 0, 0], ["S", "6i", 0.173, 0.827, 0.7654]], "relaxed_in": "r²SCAN", "starting_structure": "a calculated one from the Alexandria database"}, "values": {"band_gap_eV": 0.54, "gap_type": "indirect", "valence_top_at": "near k = (0.33, 0.33, 0.29)", "conduction_bottom_at": "M", "least_direct_gap_eV": 0.78, "least_direct_gap_at": "L", "band_gap_with_spin_orbit_eV": 0.53, "least_direct_gap_with_spin_orbit_eV": 0.78}, "ground_state": {"method": "r²SCAN", "program": "dft", "energy_above_hull_meV_per_atom": 29, "band_gap_eV": 0.17, "magnetic_order": "none"}, "run_times": {"this_property": ["HSE06 single point with band energies, 2 runs (12 atoms, 72 k-points): 32 s (bands at 4 k-points) and 33 s (bands at 6 k-points) on 16 vCPUs (AMD EPYC).", "HSE06 single point (12 atoms, 72 k-points): 49 s on 16 vCPUs (AMD EPYC).", "r²SCAN+SOC single point with band energies (12 atoms, 60 k-points, with a search for the band edges over many further k-points): 15 s on 16 vCPUs (AMD EPYC).", "HSE06+SOC single point with band energies, 2 runs (12 atoms, 72 k-points): 2.7 min (bands at 2 k-points) and 4.7 min (bands at 6 k-points) on 32 vCPUs.", "Together these used 4.5 vCPU-hours."]}}